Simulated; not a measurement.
{"formula": "Pt2GaSi2", "space_group": "P6_3/mmc", "property": "relaxed structure and formation energy", "method": {"name": "r²SCAN", "program": "dft", "known_error": "On alloys and other crystals with few anions or none in our tests, it missed measured formation enthalpies by 0.05 eV per atom and volumes by 1.5% on average. Its competing phases and elements may have used one too. Put on one zero, their energies agreed within 0.13 meV per atom in nine of ten, but about one magnetic run in fifty ended in another state."}, "notes": ["A learned potential took the relaxation's first steps, and DFT finished it. No distortion of lower symmetry was looked for, except any that an order of spins or orbitals brings, so the crystal may be unstable against one.", "The values with spin–orbit coupling rest on a further run, with no atom moved. All the others leave it out.", "The hull is built from a list of measured and predicted phases of these elements, in the same method. Most of those were relaxed by a learned potential and then loosely by DFT, which in a few left the potential's cell as it was.", "In our tests the cohesive energies of 22 transition metals missed by 0.4 eV per atom on average, and a compound carries its elements' errors in proportion.", "The states at the Fermi level are averaged over about 0.1 eV.", "The formation energy is relative to fcc Pt, α-Ga and diamond Si.", "Our list of phases has no other structure of this formula, so none was compared."], "values": {"formation_energy_eV_per_atom": -0.638, "energy_above_hull_meV_per_atom": 0, "cohesive_energy_eV_per_atom": 5.35, "band_gap_eV": 0.0, "states_at_fermi_level_per_eV_per_atom": 0.27, "unenhanced_sommerfeld_coefficient_mJ_per_K2_per_mol_of_atoms": 0.64, "density_g_per_cm3": 10.53, "volume_Å3_per_atom": 16.28, "magnetic_order": "none", "formation_energy_with_spin_orbit_eV_per_atom": -0.63, "band_gap_with_spin_orbit_eV": 0.0, "states_at_fermi_level_with_spin_orbit_per_eV_per_atom": 0.28, "dimensions_of_bonding": 3, "is_polar": false, "nearest_neighbours_Å": {"Pt–Si": 2.42, "Pt–Ga": 2.67}, "neighbours": {"Pt": "4 Si (3 at 2.42 and 1 at 2.43 Å), 3 Ga at 2.67 Å and 1 Pt at 2.83 Å", "Ga": "6 Pt at 2.67 Å and 6 Si at 3.21 Å", "Si": "4 Pt (3 at 2.42 and 1 at 2.43 Å), 3 Si at 2.75 Å and 3 Ga at 3.21 Å"}, "shortest_distances_of_other_pairs_Å": {"Ga–Ga": 3.92}, "lowest_mixture_of_other_formulas": [{"formula": "Pt3Ga2Si4", "space_group": "P-3m1", "share_of_atoms": 0.45, "formation_energy_eV_per_atom": -0.542, "structure_is_from": "our own calculations"}, {"formula": "Pt4GaSi3", "space_group": "Pm", "share_of_atoms": 0.4, "formation_energy_eV_per_atom": -0.737, "structure_is_by_analogy": true}, {"formula": "PtGaSi", "space_group": "P4/nmm", "share_of_atoms": 0.15, "formation_energy_eV_per_atom": -0.57, "structure_is_from": "OQMD"}], "energy_above_that_mixture_meV_per_atom": -14}, "structure": {"cell": {"a": 3.919, "c": 12.241}, "sites": [["Pt", "4f", "1/3", "2/3", 0.1343], ["Ga", "2b", 0, 0, 0.25], ["Si", "4f", "1/3", "2/3", 0.564]], "relaxed_in": "r²SCAN", "before_relaxation": {"source": "a calculated one, made by putting other elements into a structure from the Materials Project or the Crystallography Open Database and relaxing it with the learned potential PET-OMat", "space_group": "P6_3/mmc", "cell": {"a": 3.944, "c": 12.427}, "sites": [["Pt", "4f", "1/3", "2/3", 0.1338], ["Ga", "2b", 0, 0, 0.25], ["Si", "4f", "1/3", "2/3", 0.5626]]}}, "notes_on_the_results": {"notes": ["No lower state came from starting with parallel spins."]}, "run_times": {"relaxation_and_ground_state": ["The learned potential PET-MAD, first guess at the structure, which DFT may not use (10 atoms): 13 s on 4 vCPUs (AMD EPYC).", "r²SCAN single point, 5 runs (10 atoms): from 7 s (243 k-points, light settings) to 14 s (676 k-points) on 4 vCPUs (AMD EPYC), summing to 50 s.", "r²SCAN relaxation (10 atoms, 300 k-points, 5 steps): 15 s on 4 vCPUs (AMD EPYC).", "r²SCAN single point with band energies (10 atoms, 400 k-points, bands at 152 k-points): 9 s on 16 vCPUs (AMD EPYC).", "r²SCAN single point with density of states (10 atoms, 192 k-points, 1,536-point k-mesh for the density of states): 19 s on 4 vCPUs (AMD EPYC).", "r²SCAN+SOC single point with density of states (10 atoms, 192 k-points, 1,536-point k-mesh for the density of states): 21 s on 16 vCPUs (AMD EPYC).", "Together these used 14 vCPU-minutes."]}}